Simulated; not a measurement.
{"material": "amorphous Si₁O₁.₇₁N₀.₁₉ on monolayer MoS₂", "family": "amorphous insulators on monolayer channels", "design": {"channel": "MoS2", "host": "Si", "guest": null, "share": 0.4, "nitrogen": 0.1}, "what": "one periodic stack of amorphous Si₁O₁.₇₁N₀.₁₉ and monolayer MoS₂, with two interfaces", "formula": "Mo12H8N8O80S24Si44", "method": "A stack is periodic, with one perfect trigonal prismatic sheet of 12 formula units between the two faces of a film of the insulator. The film was melted and quenched alone by the learned potential PET-MAD, with every mass set to 25 u, and four hydrogens on each face, which extra anions balance (two H₂O in an oxide). Restraints kept it within 21 Å, the anions apart, and each hydrogen on an anion near its face. That potential, with D3's dispersion, laid the sheet on the film and set the stack's height. Then r²SCAN+rVV10 relaxed its atoms for up to about eight steps at Γ, and r²SCAN at one other k-point lined up the sheet and the film's middle by the potentials at their atoms. The insulator's edges are medians over 6 cells of the glass alone, which PET-MAD quenched and r²SCAN relaxed. They are from PBE0 with 1/ε∞ of exact exchange, in one snapshot of PET-MAD's zero-point and 300 K vibrations. The sheet is cut from the 2H crystal, as r²SCAN+rVV10 relaxes that. Its edges are the free sheet's in HSE06, each moved as spin–orbit coupling moves r²SCAN's. The code is our DFT code, but for the crystal, the spin–orbit shifts and the glass's ε∞, which are VASP's.", "check_against_measurements": {"summary": "This method failed its check, against 20 barriers for holes by photoemission on MoS₂ and WS₂ of one or more layers. A change of insulator was 1.31 eV off (root mean square), where 0.5 was allowed and predicting no change gives 1.28. The values were 1.0 eV off, and the worst, one each of TiO₂ and ZnO, 2.5 eV. Three changes of channel on silica were 0.95 eV off, against 0.57. Six conduction edges by internal photoemission were from 0.4 eV too low to 1.4 eV too high. These figures are from before hydrogen was tethered to the anions in the melt. The channel's gap, which the barrier for electrons subtracts, is unchecked, as are the density, the permittivity and the bonds.", "properties": {}}, "caveats": ["The barriers rest on the dipoles of the film's faces, which the potential and the assumed amount of hydrogen set, and the standard errors leave that out. The potential feels no long-range field, and nothing keeps a film unpolarised. So a stack's barriers are for the film's middle, between faces whose own can differ by 2 eV. An insulator that is grown on a sheet may meet it quite differently, and its screening of the sheet's gap isn't included.", "A stack has a gap if r²SCAN gives it over 0.3 eV at its one k-point. The others are averaged in, and the mean is unsound if they are the majority.", "By our own rule, a cell is partly crystallised if its cations' strongest Bragg peak is over half a perfect crystal's. Glassy ones have 0.15 to 0.4 of it, and some lie between.", "The hybrid's gaps of these glasses can miss those of real films by about 2 eV either way. Silica's is 9.9 eV against a measured 8.9 (Afanas'ev and Stesmans, 2000).", "The quick quench leaves defects in some films, such as molecules of water, or silicon with under four anions."], "against_photoemission": "This very pair wasn't compared. In the check's SiO₂ on monolayer MoS₂, the insulator's conduction edge over the channel's valence edge is 1.41 eV above one group's measured value. In the check's SiO₂ on multilayer MoS₂, the insulator's conduction edge over the channel's valence edge is 0.97 eV above one group's measured value. Nitrogen moves the valence edge, and this design may miss by another amount.", "this_stack": {"electron_barrier_ev": 3.64, "hole_barrier_ev": 2.818, "r2scan_gap_at_one_k_point_ev": 1.299}, "mean_of_all_stacks": {"electron_barrier_ev": 3.28, "hole_barrier_ev": 3.178, "percent_with_a_gap": 87.5}, "partly_crystallised": false, "strongest_bragg_peak_of_the_cations": 0.196, "closest_pair_across_without_hydrogen": {"atoms": "S–O", "angstrom": 3.01}, "hydrogens_on_no_anion": 0, "oxygens_with_two_or_more_hydrogens": 1, "silicons_with_under_four_anions": 2, "quench_ps": 14.1, "structure_from_learned_potential": {"lattice_angstrom": [[11.0, 0.0, 0.0], [-5.5, 9.526, 0.0], [0.0, 0.0, 27.293]], "sites_fractional": [["Mo", 0.1548, 0.6581, 0.0562], ["S", 0.8219, 0.3259, 0.9989], ["S", 0.8225, 0.3273, 0.1126], ["Mo", 0.3226, 0.993, 0.0564], ["S", 0.9886, 0.6587, 0.9993], ["S", 0.9884, 0.6585, 0.1132], ["Mo", 0.1558, 0.1592, 0.0561], ["S", 0.8225, 0.8246, 0.9988], ["S", 0.8214, 0.8254, 0.1129], ["Mo", 0.3224, 0.4917, 0.0556], ["S", 0.9896, 0.1592, 0.9988], ["S", 0.9881, 0.1586, 0.1126], ["Mo", 0.4892, 0.8245, 0.0556], ["S", 0.1551, 0.4923, 0.9989], ["S", 0.1555, 0.4918, 0.1129], ["Mo", 0.4892, 0.3262, 0.0563], ["S", 0.1551, 0.9924, 0.9997], ["S", 0.1556, 0.9933, 0.1133], ["Mo", 0.6554, 0.6581, 0.0558], ["S", 0.3225, 0.3247, 0.999], ["S", 0.322, 0.326, 0.1129], ["Mo", 0.8221, 0.9916, 0.0555], ["S", 0.4894, 0.6582, 0.9987], ["S", 0.4891, 0.6586, 0.1126], ["Mo", 0.6558, 0.1591, 0.0561], ["S", 0.3221, 0.8251, 0.9996], ["S", 0.3228, 0.8254, 0.1127], ["Mo", 0.8216, 0.4925, 0.0558], ["S", 0.4901, 0.1604, 0.9997], ["S", 0.4898, 0.1598, 0.1134], ["Mo", 0.9887, 0.8253, 0.0563], ["S", 0.6549, 0.4915, 0.999], ["S", 0.6557, 0.4929, 0.113], ["Mo", 0.9885, 0.3256, 0.0558], ["S", 0.6555, 0.9924, 0.9987], ["S", 0.6548, 0.9905, 0.1121], ["O", 0.2791, 0.2899, 0.8599], ["O", 0.146, 0.3802, 0.7093], ["O", 0.3827, 0.1667, 0.6838], ["O", 0.4104, 0.4326, 0.4842], ["O", 0.605, 0.6425, 0.5306], ["Si", 0.1345, 0.7744, 0.5068], ["O", 0.9502, 0.3826, 0.7767], ["O", 0.2008, 0.8846, 0.3203], ["O", 0.9297, 0.9118, 0.7589], ["O", 0.6882, 0.5916, 0.3752], ["Si", 0.6358, 0.6273, 0.3249], ["Si", 0.4119, 0.0212, 0.7915], ["Si", 0.8599, 0.1373, 0.2478], ["Si", 0.2327, 0.3486, 0.7506], ["Si", 0.9244, 0.3192, 0.8324], ["O", 0.088, 0.0993, 0.6854], ["O", 0.9794, 0.6116, 0.8099], ["Si", 0.8291, 0.9804, 0.4826], ["N", 0.1249, 0.6171, 0.3581], ["O", 0.2241, 0.3107, 0.3099], ["O", 0.3041, 0.2557, 0.2384], ["O", 0.2915, 0.8894, 0.8222], ["Si", 0.8781, 0.452, 0.4823], ["O", 0.2489, 0.8271, 0.5501], ["N", 0.679, 0.8663, 0.8036], ["O", 0.3882, 0.0445, 0.3917], ["Si", 0.9096, 0.2323, 0.4282], ["Si", 0.7541, 0.8279, 0.7577], ["Si", 0.593, 0.1672, 0.5208], ["O", 0.6292, 0.9555, 0.3316], ["Si", 0.1875, 0.0196, 0.3264], ["Si", 0.7203, 0.5236, 0.742], ["Si", 0.1432, 0.1971, 0.2627], ["O", 0.3804, 0.3799, 0.7292], ["O", 0.1561, 0.9194, 0.7124], ["O", 0.0196, 0.2009, 0.3976], ["O", 0.7781, 0.5012, 0.4519], ["O", 0.8402, 0.1946, 0.3007], ["N", 0.9625, 0.4068, 0.4352], ["Si", 0.2458, 0.1627, 0.8215], ["Si", 0.8252, 0.5131, 0.8388], ["O", 0.3055, 0.2516, 0.5514], ["Si", 0.4947, 0.8096, 0.3489], ["Si", 0.99, 0.5407, 0.7576], ["N", 0.5056, 0.0201, 0.4741], ["O", 0.0975, 0.7675, 0.89], ["O", 0.8719, 0.046, 0.6328], ["N", 0.5288, 0.0698, 0.5704], ["O", 0.5353, 0.6896, 0.337], ["Si", 0.4869, 0.1826, 0.3615], ["Si", 0.2999, 0.3543, 0.5927], ["O", 0.3187, 0.5389, 0.8897], ["O", 0.3694, 0.7856, 0.3122], ["Si", 0.9729, 0.8871, 0.5558], ["O", 0.4934, 0.9714, 0.2237], ["O", 0.0662, 0.3516, 0.8612], ["O", 0.4161, 0.3804, 0.6341], ["Si", 0.6875, 0.0134, 0.812], ["O", 0.8819, 0.1486, 0.4794], ["O", 0.3635, 0.1816, 0.3219], ["Si", 0.328, 0.6275, 0.6141], ["N", 0.3422, 0.5187, 0.5704], ["O", 0.4086, 0.9841, 0.7344], ["O", 0.3302, 0.0157, 0.9082], ["O", 0.1655, 0.1933, 0.7767], ["Si", 0.7816, 0.8869, 0.6561], ["Si", 0.726, 0.7558, 0.5646], ["O", 0.3222, 0.9304, 0.6395], ["O", 0.6132, 0.4168, 0.7014], ["Si", 0.8845, 0.9136, 0.2946], ["Si", 0.9945, 0.0419, 0.3935], ["O", 0.5609, 0.3254, 0.3926], ["O", 0.2642, 0.4592, 0.7953], ["O", 0.5654, 0.0524, 0.812], ["O", 0.5418, 0.2838, 0.5103], ["Si", 0.3943, 0.2784, 0.5018], ["Si", 0.0415, 0.1103, 0.6298], ["N", 0.0732, 0.0236, 0.2831], ["O", 0.5252, 0.4689, 0.2982], ["O", 0.8577, 0.7299, 0.5771], ["O", 0.0291, 0.2238, 0.2357], ["O", 0.7067, 0.6619, 0.7499], ["O", 0.0728, 0.0099, 0.5933], ["O", 0.1475, 0.0136, 0.8486], ["O", 0.7694, 0.1546, 0.2059], ["O", 0.1383, 0.2706, 0.6122], ["O", 0.8787, 0.9556, 0.351], ["O", 0.1575, 0.5554, 0.6304], ["O", 0.7665, 0.1641, 0.3947], ["O", 0.9294, 0.9591, 0.4433], ["Si", 0.2014, 0.7347, 0.3142], ["Si", 0.3745, 0.3295, 0.2916], ["Si", 0.3541, 0.0115, 0.451], ["O", 0.9008, 0.8419, 0.6692], ["O", 0.6707, 0.8996, 0.4627], ["O", 0.226, 0.8481, 0.456], ["O", 0.7082, 0.8805, 0.7075], ["Si", 0.3896, 0.9181, 0.587], ["Si", 0.9854, 0.5026, 0.3832], ["O", 0.0551, 0.8635, 0.5125], ["Si", 0.4487, 0.3337, 0.6863], ["Si", 0.2331, 0.4097, 0.8522], ["O", 0.1352, 0.6065, 0.7272], ["O", 0.1376, 0.0416, 0.3794], ["Si", 0.2131, 0.918, 0.8679], ["Si", 0.4398, 0.5756, 0.5167], ["O", 0.1399, 0.689, 0.2586], ["Si", 0.317, 0.9998, 0.6903], ["N", 0.8386, 0.914, 0.536], ["O", 0.4198, 0.7871, 0.5964], ["O", 0.8735, 0.5493, 0.7236], ["O", 0.3155, 0.1333, 0.468], ["O", 0.7777, 0.7401, 0.2939], ["Si", 0.713, 0.4699, 0.3975], ["Si", 0.5091, 0.8608, 0.4617], ["Si", 0.7117, 0.122, 0.3393], ["O", 0.7031, 0.4556, 0.7973], ["O", 0.8404, 0.3838, 0.8618], ["O", 0.4252, 0.7044, 0.4905], ["O", 0.8199, 0.9739, 0.2549], ["Si", 0.1946, 0.5369, 0.6877], ["O", 0.0138, 0.6028, 0.5028], ["O", 0.4564, 0.8162, 0.405], ["O", 0.5997, 0.1741, 0.3272], ["O", 0.8282, 0.1498, 0.8293], ["O", 0.3631, 0.6131, 0.6732], ["O", 0.6694, 0.7801, 0.6165], ["O", 0.7712, 0.3034, 0.5107], ["O", 0.3825, 0.1525, 0.8015], ["Si", 0.0219, 0.9415, 0.7091], ["O", 0.8309, 0.4629, 0.3625], ["O", 0.7991, 0.6013, 0.8801], ["H", 0.1052, 0.5929, 0.2495], ["H", 0.6672, 0.0904, 0.209], ["H", 0.4312, 0.9161, 0.1975], ["H", 0.4615, 0.9103, 0.252], ["H", 0.0734, 0.6976, 0.8643], ["H", 0.8817, 0.6709, 0.8973], ["H", 0.4181, 0.5942, 0.8838], ["H", 0.3733, 0.9721, 0.9262]]}, "structure_after_r2scan": {"lattice_angstrom": [[11.0, 0.0, 0.0], [-5.5, 9.526, 0.0], [0.0, 0.0, 27.293]], "sites_fractional": [["Mo", 0.1453, 0.6579, 0.0581], ["S", 0.8125, 0.3252, 0.0005], ["S", 0.8133, 0.3267, 0.1148], ["Mo", 0.3129, 0.9924, 0.0583], ["S", 0.9789, 0.6582, 0.0009], ["S", 0.9789, 0.658, 0.1154], ["Mo", 0.146, 0.1585, 0.0579], ["S", 0.8132, 0.8247, 0.0006], ["S", 0.8127, 0.8254, 0.1152], ["Mo", 0.3123, 0.4917, 0.0577], ["S", 0.9796, 0.1587, 0.0004], ["S", 0.9788, 0.158, 0.1148], ["Mo", 0.4795, 0.8247, 0.0577], ["S", 0.1454, 0.4918, 0.0006], ["S", 0.1457, 0.4913, 0.1152], ["Mo", 0.4793, 0.3257, 0.0583], ["S", 0.1459, 0.9916, 0.0011], ["S", 0.1461, 0.9923, 0.1155], ["Mo", 0.6461, 0.6584, 0.058], ["S", 0.3127, 0.3251, 0.0006], ["S", 0.3121, 0.3256, 0.1151], ["Mo", 0.8127, 0.9915, 0.0576], ["S", 0.4796, 0.6582, 0.0006], ["S", 0.4791, 0.6581, 0.1151], ["Mo", 0.6466, 0.1588, 0.0582], ["S", 0.3123, 0.8248, 0.0012], ["S", 0.313, 0.8251, 0.1152], ["Mo", 0.8124, 0.492, 0.0578], ["S", 0.4804, 0.1598, 0.0015], ["S", 0.4799, 0.1591, 0.1156], ["Mo", 0.9795, 0.8252, 0.0582], ["S", 0.6454, 0.4916, 0.0007], ["S", 0.6462, 0.4923, 0.1153], ["Mo", 0.9792, 0.3253, 0.0578], ["S", 0.6459, 0.9921, 0.0004], ["S", 0.6455, 0.9902, 0.1145], ["O", 0.2798, 0.2847, 0.8592], ["O", 0.1559, 0.3816, 0.7082], ["O", 0.3865, 0.1649, 0.6837], ["O", 0.4132, 0.4317, 0.4833], ["O", 0.6085, 0.6404, 0.5299], ["Si", 0.1383, 0.7761, 0.5062], ["O", 0.9552, 0.3803, 0.7748], ["O", 0.2057, 0.8882, 0.3202], ["O", 0.9325, 0.911, 0.7578], ["O", 0.6942, 0.5948, 0.3747], ["Si", 0.64, 0.6302, 0.3246], ["Si", 0.4115, 0.0149, 0.7914], ["Si", 0.863, 0.1397, 0.2481], ["Si", 0.2391, 0.3482, 0.7503], ["Si", 0.9256, 0.3143, 0.8301], ["O", 0.0904, 0.099, 0.6841], ["O", 0.9816, 0.6077, 0.8086], ["Si", 0.8304, 0.9794, 0.4817], ["N", 0.1254, 0.6211, 0.3578], ["O", 0.2277, 0.3136, 0.3098], ["O", 0.3073, 0.259, 0.2381], ["O", 0.2914, 0.8843, 0.8226], ["Si", 0.8813, 0.4529, 0.4824], ["O", 0.2527, 0.8301, 0.5494], ["N", 0.6804, 0.8601, 0.8033], ["O", 0.391, 0.0469, 0.3911], ["Si", 0.9114, 0.233, 0.4285], ["Si", 0.7567, 0.825, 0.757], ["Si", 0.596, 0.1671, 0.5209], ["O", 0.6312, 0.9572, 0.3322], ["Si", 0.1909, 0.0223, 0.3259], ["Si", 0.7253, 0.5218, 0.7397], ["Si", 0.1466, 0.2004, 0.2626], ["O", 0.388, 0.3787, 0.7302], ["O", 0.1582, 0.9192, 0.7117], ["O", 0.0209, 0.2025, 0.3971], ["O", 0.7831, 0.5034, 0.4513], ["O", 0.8435, 0.1948, 0.3015], ["N", 0.9652, 0.4077, 0.4352], ["Si", 0.2459, 0.1578, 0.8206], ["Si", 0.8266, 0.508, 0.8366], ["O", 0.3107, 0.252, 0.551], ["Si", 0.4965, 0.8104, 0.3488], ["Si", 0.9946, 0.5386, 0.7562], ["N", 0.5077, 0.0187, 0.4735], ["O", 0.0957, 0.7633, 0.8899], ["O", 0.8731, 0.0447, 0.6318], ["N", 0.5326, 0.0724, 0.5707], ["O", 0.5393, 0.6916, 0.3372], ["Si", 0.4898, 0.185, 0.3611], ["Si", 0.3017, 0.3533, 0.5921], ["O", 0.3146, 0.5307, 0.8908], ["O", 0.3721, 0.7867, 0.3117], ["Si", 0.9749, 0.8867, 0.5547], ["O", 0.4908, 0.9957, 0.2278], ["O", 0.0659, 0.3451, 0.8596], ["O", 0.4141, 0.3781, 0.6347], ["Si", 0.6877, 0.007, 0.8107], ["O", 0.8833, 0.1479, 0.4793], ["O", 0.3668, 0.1845, 0.3215], ["Si", 0.3333, 0.6287, 0.6133], ["N", 0.3462, 0.5183, 0.5698], ["O", 0.4085, 0.9789, 0.7342], ["O", 0.3257, 0.0121, 0.9084], ["O", 0.1686, 0.1912, 0.7755], ["Si", 0.7833, 0.8859, 0.6554], ["Si", 0.7283, 0.7546, 0.564], ["O", 0.3242, 0.9271, 0.6393], ["O", 0.6182, 0.4161, 0.6988], ["Si", 0.8882, 0.9159, 0.294], ["Si", 0.997, 0.0441, 0.3931], ["O", 0.5637, 0.3283, 0.3921], ["O", 0.2678, 0.4568, 0.7953], ["O", 0.5647, 0.045, 0.8116], ["O", 0.5455, 0.2838, 0.5089], ["Si", 0.3977, 0.2781, 0.5011], ["Si", 0.0428, 0.1096, 0.6286], ["N", 0.0771, 0.0272, 0.2827], ["O", 0.529, 0.4712, 0.2981], ["O", 0.8607, 0.7299, 0.5764], ["O", 0.0322, 0.227, 0.2359], ["O", 0.7131, 0.6606, 0.7478], ["O", 0.0752, 0.0101, 0.592], ["O", 0.1457, 0.0082, 0.8472], ["O", 0.7725, 0.16, 0.207], ["O", 0.1389, 0.2698, 0.6106], ["O", 0.8816, 0.9568, 0.3505], ["O", 0.1634, 0.5556, 0.6299], ["O", 0.7682, 0.1669, 0.395], ["O", 0.9333, 0.9607, 0.4429], ["Si", 0.2048, 0.7379, 0.3138], ["Si", 0.3781, 0.3326, 0.2913], ["Si", 0.3576, 0.0116, 0.4505], ["O", 0.9036, 0.8422, 0.6679], ["O", 0.6734, 0.8989, 0.4604], ["O", 0.2281, 0.8487, 0.4551], ["O", 0.7112, 0.8796, 0.707], ["Si", 0.3944, 0.9201, 0.5866], ["Si", 0.9882, 0.5039, 0.3832], ["O", 0.0577, 0.8641, 0.5114], ["Si", 0.4523, 0.3319, 0.686], ["Si", 0.2335, 0.4044, 0.8519], ["O", 0.1419, 0.6063, 0.7268], ["O", 0.1408, 0.0451, 0.3787], ["Si", 0.2112, 0.9137, 0.8675], ["Si", 0.4433, 0.5747, 0.516], ["O", 0.1448, 0.6929, 0.2582], ["Si", 0.3193, 0.9976, 0.6899], ["N", 0.8396, 0.9123, 0.535], ["O", 0.4232, 0.7873, 0.5947], ["O", 0.8791, 0.5474, 0.7218], ["O", 0.3182, 0.1327, 0.4676], ["O", 0.7807, 0.7423, 0.293], ["Si", 0.7167, 0.4717, 0.3971], ["Si", 0.5116, 0.8605, 0.4612], ["Si", 0.7139, 0.1237, 0.3396], ["O", 0.7058, 0.4513, 0.7946], ["O", 0.8408, 0.378, 0.8594], ["O", 0.4296, 0.7037, 0.4899], ["O", 0.8229, 0.9762, 0.2545], ["Si", 0.2023, 0.5383, 0.6871], ["O", 0.017, 0.6041, 0.5026], ["O", 0.4552, 0.8141, 0.4047], ["O", 0.6032, 0.1771, 0.3269], ["O", 0.8292, 0.1454, 0.8258], ["O", 0.3709, 0.6169, 0.6723], ["O", 0.6712, 0.7783, 0.6158], ["O", 0.7751, 0.3052, 0.5107], ["O", 0.3825, 0.1465, 0.8012], ["Si", 0.0242, 0.9413, 0.7081], ["O", 0.8333, 0.4621, 0.3622], ["O", 0.7998, 0.5953, 0.8782], ["H", 0.0979, 0.5954, 0.2496], ["H", 0.6697, 0.1033, 0.211], ["H", 0.4275, 0.9493, 0.2007], ["H", 0.4616, 0.9243, 0.2529], ["H", 0.0749, 0.6926, 0.8647], ["H", 0.8829, 0.6688, 0.894], ["H", 0.4153, 0.5835, 0.8883], ["H", 0.3733, 0.9713, 0.9254]]}, "definitions": "The barrier for holes is the channel's valence edge less the insulator's, and that for electrons is the insulator's conduction edge less the channel's. By our own rule, the glass's valence edge passes over one filled level for every 20 anions, which in oxides usually puts it 0.2 to 0.7 eV under the highest, and with nitrogen can put it further. Its conduction edge passes over up to as many empty levels that are spread over fewer than ten atoms.", "run_times": ["r²SCAN and HSE06 on the channel in our DFT code, 2 runs (3 to 12 atoms): 8 to 30 s each on 16 vCPUs (AMD EPYC, Intel Xeon).", "melt, quench and vibrations of the glass with PET-MAD, 6 runs (119 atoms): 1,652 to 2,579 s each on 4 vCPUs (AMD EPYC).", "r²SCAN relaxation of the glass in our DFT code, 6 runs (119 atoms): 101 to 241 s each on 16 vCPUs (AMD EPYC, Intel Xeon).", "levels of the glass in our DFT code, once with HSE06 and twice with dielectric-dependent PBE0, 6 runs (119 atoms): 208 to 285 s each on 16 vCPUs (AMD EPYC).", "melt and quench of the film with PET-MAD, 16 runs (140 atoms): 854 to 2,602 s each on 4 vCPUs (AMD EPYC, Intel Xeon).", "relaxation of the sheet on the film with PET-MAD and D3, 16 runs (176 atoms): 262 to 558 s each on 4 vCPUs (Intel Xeon).", "r²SCAN+rVV10 relaxation of the stack in our DFT code, 16 runs (176 atoms): 67 to 221 s each on 16 vCPUs (AMD EPYC, Intel Xeon)."]}